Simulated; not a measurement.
{"formula": "K3Cu2Cl9", "space_group": "P-3m1", "property": "refractive index and optical absorption", "method": {"name": "r²SCAN by independent particles, moved to HSE06's gap, without excitons, local fields, phonons or spin–orbit coupling", "program": "dft", "known_error": "We have no test on magnets, and in our tests on 54 other crystals with direct gaps over 1.2 eV, it missed the refractive index measured below the gap by 3% on average."}, "notes": ["HSE06 can hold up moments and open a false gap in a compound of more than divalent copper that is really a metal.", "The onsets share the error of HSE06's gap. In our tests on 44 magnetic insulators of 3d metals, HSE06 missed the measured gap, mostly an edge of absorption, by 0.7 eV on average, and was usually too wide.", "The remaining notes are on the crystal's structure and ground state.", "r²SCAN can choose the wrong magnetic order, or give one to a crystal that really has none."], "caution": "Some of these results are doubtful; see the notes after them.", "values": {"refractive_index_at_long_wavelengths": 2.62, "electronic_permittivity": 6.88, "refractive_index_at_589_nm": 2.85, "refractive_index_at_589_nm_by_polarisation": {"across c": 2.81, "along c": 2.95}, "birefringence_at_long_wavelengths": 0.004, "birefringence_at_589_nm": 0.134, "abbe_number": null, "onset_of_direct_absorption_at_1_per_μm_eV": 1.32, "onset_above_band_gap_eV": 0.16, "onset_of_direct_absorption_at_10_per_μm_eV": 1.63, "direct_absorption_at_589_nm_per_μm": 60, "efficiency_of_an_ideal_solar_cell_0.5_μm_thick_by_direct_absorption_percent": 27.9}, "structure": {"cell": {"a": 6.796, "c": 8.394}, "sites": [["K", "1a", 0, 0, 0], ["K", "2d", "1/3", "2/3", 0.3467], ["Cu", "2d", "1/3", "2/3", 0.8288], ["Cl", "3e", 0.5, 0, 0], ["Cl", "6i", 0.1725, 0.8275, 0.6785]], "relaxed_in": "r²SCAN", "starting_structure": "a calculated one from the Alexandria database"}, "ground_state": {"method": "r²SCAN", "program": "dft", "energy_above_hull_meV_per_atom": 39, "magnetic_order": "antiferromagnetic"}, "notes_on_the_results": {"notes": ["Every transition is moved up by 0.95 eV, which makes the least direct gap 1.30 eV, as in HSE06. The band gap in HSE06 is 1.16 eV, and without phonons nothing is absorbed between the two.", "The transition across r²SCAN's least direct gap, at L, is weak: its Kane energy 2|p|²/m is 0.02 eV, as a mean over polarisations (0.04 across c and 0.00 along c). The first transition at that point whose mean Kane energy is 1 eV or more lies 2.48 eV higher.", "Some polarisation reaches 1 per μm at 1.31 eV, and at 1.49 eV all of them do, a spread of 0.19 eV. By axis, it is first reached at 1.31 eV across c and 1.49 eV along c.", "Up to 8 eV, the mean ε₂, smoothed by 0.1 eV, has peaks of 15 at 2.0 eV and 2.3 at 4.2 eV.", "Light of 589 nm lies above the direct gap, so the index there is the real part of a complex one, which we haven't tested and which can change fast with the wavelength. The mean index doesn't rise from 656 nm to 486, where it is 3.40 and 1.29, so it has no Abbe number.", "Sunlight (AM1.5G) offers 42.1 mA/cm² above the band gap of 1.16 eV, of which a film 500 nm thick on a mirror, with no reflection at its front, absorbs 35.3 by direct transitions. With only the radiative loss of a perfect absorber with that gap, a film's efficiency would be 27.9%. That is as uncertain as the absorption near the edge.", "The shift exceeds the gap that it corrects, so the strength of the absorption near the edge is uncertain. Where that absorption is strong, the index is uncertain too, even at long wavelengths. In a magnet one shift for all transitions is crude, and those within an ion's own shell, which colour many such crystals, are missing.", "The remaining notes are on the crystal's structure and ground state.", "Without a U, the gap in r²SCAN of a compound with moments on an open d shell can be several times too narrow."]}, "run_times": {"this_property": ["HSE06 single point with band energies (14 atoms, 18 k-points, bands at 2 k-points, spin-polarised): 23 s on 16 vCPUs (AMD EPYC).", "r²SCAN single point with independent-particle optics (14 atoms, 144 k-points, 126 bands, k·p interpolation between the k-points, spin-polarised): 23 s on 16 vCPUs (AMD EPYC).", "r²SCAN single point with independent-particle optics (14 atoms, 144 k-points, 1 k-point for the optics, 18 empty bands, spin-polarised): 31 s on 16 vCPUs (Intel Xeon).", "Together these used 21 vCPU-minutes."]}}